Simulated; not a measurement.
{"formula": "PtC4O2N2H10Cl2", "space_group": "P-1", "property": "relaxed structure and formation energy", "method": {"name": "r²SCAN+rVV10", "program": "dft", "known_error": "On molecular and organic crystals with hydrogen in our tests, none with a Hubbard U, it put 14 formation energies 0.1 eV per atom below their measured enthalpies, and made volumes 5% too small, on average. Its competing phases and elements may have used any of our builds. Put on one zero, their energies agreed within 0.13 meV per atom in nine of ten, but about one magnetic run in fifty ended in another state."}, "notes": ["The values with spin–orbit coupling rest on a further run, with no atom moved. All the others leave it out.", "The hull is built from a list of measured and predicted phases of these elements, in the same method. Most of those were relaxed by a learned potential and then loosely by DFT, which in a few left the potential's cell as it was.", "In our tests the cohesive energies of 22 transition metals missed by 0.4 eV per atom on average, and a compound carries its elements' errors in proportion.", "The formation energy leaves out zero-point energy, which matters with so much hydrogen.", "The cohesive energy is relative to free atoms, and not to free molecules.", "An organic compound can lie far above the hull and still keep, since its bonds change only over high barriers.", "A label such as H1 counts that element's sites, in the structure's order.", "The formation energy is relative to N₂ molecules, H₂ molecules, fcc Pt, graphite, O₂ molecules and Cl₂ molecules.", "In a crystal of molecules, the gap in r²SCAN+rVV10 was typically 35 to 45% narrower than by G₀W₀ in our tests.", "With spin–orbit coupling a gap in r²SCAN+rVV10 is usually too narrow, so it needn't be nearer the real one than the gap without."], "caution": "Some of these results are doubtful; see the notes after them.", "structure": {"cell": {"a": 3.906, "b": 6.787, "c": 8.593, "alpha": 76.7, "beta": 83.72, "gamma": 79.06}, "sites": [["N", "2i", 0.171, 0.8996, 0.8005], ["H", "2i", 0.0648, 0.7938, 0.5101], ["H", "2i", 0.0604, 0.3473, 0.1482], ["H", "2i", 0.1642, 0.5313, 0.6098], ["H", "2i", 0.4872, 0.6941, 0.5738], ["H", "2i", 0.4401, 0.1128, 0.7399], ["Pt", "1a", 0, 0, 0], ["C", "2i", 0.0987, 0.742, 0.7614], ["C", "2i", 0.2113, 0.6855, 0.6052], ["O", "2i", 0.3666, 0.0169, 0.6845], ["Cl", "2i", 0.3039, 0.706, 0.1523]], "relaxed_in": "r²SCAN+rVV10", "before_relaxation": {"source": "a measured one from the Crystallography Open Database", "space_group": "P-1", "cell": {"a": 4.21, "b": 6.58, "c": 8.76, "alpha": 75.39, "beta": 82.71, "gamma": 78.83}, "sites": [["N", "2i", 0.157, 0.8999, 0.8016], ["H", "2i", 0.0514, 0.7813, 0.5233], ["H", "2i", 0.0675, 0.3365, 0.1681], ["H", "2i", 0.1609, 0.5391, 0.615], ["H", "2i", 0.4125, 0.7025, 0.5776], ["H", "2i", 0.4602, 0.0796, 0.736], ["Pt", "1a", 0, 0, 0], ["C", "2i", 0.0738, 0.7458, 0.7599], ["C", "2i", 0.1841, 0.6871, 0.6057], ["O", "2i", 0.364, 0.0134, 0.6909], ["Cl", "2i", 0.3258, 0.711, 0.1448]]}}, "values": {"formation_energy_eV_per_atom": -0.303, "energy_above_hull_meV_per_atom": 352, "cohesive_energy_eV_per_atom": 4.03, "band_gap_eV": 3.08, "gap_is_direct": false, "least_direct_gap_eV": 3.13, "density_g_per_cm3": 2.94, "volume_Å3_per_atom": 10.34, "magnetic_order": "none", "formation_energy_with_spin_orbit_eV_per_atom": -0.3, "band_gap_with_spin_orbit_eV": 2.83, "least_direct_gap_with_spin_orbit_eV": 2.86, "dimensions_of_bonding": 0, "is_polar": false, "nearest_neighbours_Å": {"H–O": 0.99, "H–C": 1.09, "N–C": 1.28, "N–Pt": 1.99, "H–Cl": 2.14}, "neighbours": {"N": "1 C at 1.28 Å, 1 O at 1.38 Å (C–N–O 115°) and 1 Pt at 1.99 Å", "H1, H2, H3 and H4": "1 C at 1.09 to 1.10 Å", "H5": "1 O at 0.99 Å, facing 1 Cl at 2.14 Å (O–H···Cl 169°)", "Pt": "2 N at 1.99 Å (180° apart) and 2 Cl at 2.31 Å [PtN₂Cl₂ square]", "C1": "1 H at 1.09 Å, 1 N at 1.28 Å and 1 C at 1.48 Å (N–C–C 124°)", "C2": "3 H (2 at 1.09 and 1 at 1.10 Å) and 1 C at 1.48 Å", "O": "1 H at 0.99 Å and 1 N at 1.38 Å", "Cl": "1 H at 2.14 Å (bonded to another atom) and 1 Pt at 2.31 Å"}, "shortest_distances_of_other_pairs_Å": {"Pt–Pt": 3.91}, "lowest_mixture_of_other_formulas": [{"formula": "NH4Cl", "space_group": "P-43m", "share_of_atoms": 0.571, "formation_energy_eV_per_atom": -0.706, "structure_is_from": "the Materials Project"}, {"formula": "C", "share_of_atoms": 0.167}, {"formula": "H2O", "space_group": "R-3", "share_of_atoms": 0.143, "formation_energy_eV_per_atom": -1.067, "structure_is_from": "the Materials Project"}, {"formula": "CO2", "space_group": "Pa-3", "share_of_atoms": 0.071, "formation_energy_eV_per_atom": -1.384, "structure_is_from": "the Materials Project"}, {"formula": "Pt", "share_of_atoms": 0.048}], "energy_above_that_mixture_meV_per_atom": 352}, "measured": ["Measured at 100 K: a = 4.210 Å, b = 6.580 Å, c = 8.760 Å, α = 75.39°, β = 82.71° and γ = 78.83° (Scaffidi-Domianello et al., Inorganic Chemistry, 2012; COD 4329604). The relaxed volume is 5.4% smaller. In the measured cell, the relaxed fractional coordinates put every atom but H within 0.12 Å of its measured place, and every H within 0.31 Å. A measured place of H is often rough, above all where it was found with X-rays, which hardly see H and put it too near the atom that it is bonded to.", "Measured: volume 10.93 Å³/atom (100 K, diffraction)."], "notes_on_the_results": {"notes": ["DFT reaches this structure both by itself and after a learned potential has taken the relaxation's first steps. No distortion of lower symmetry was looked for, except any that an order of spins or orbitals brings, so the crystal may be unstable against one.", "Its volume ends 5% smaller and its cell's a ends 7% shorter than in the measured structure from which it began. The calculation leaves out thermal and zero-point expansion.", "The strongest bonds, judged by their lengths, form separate PtC₄O₂N₂H₁₀Cl₂ groups, and the shortest contact between those is H–Cl at 2.14 Å. Between atoms other than H it is O–Cl at 3.11 Å.", "No moments survive from a start with parallel spins.", "The band gap is indirect, from the zone-boundary point k = (0.5, 0.5, 0.5) to a point near k = (0.45, −0.26, 0.12). The least direct gap lies at a point near k = (0.47, −0.27, 0.15). Here k is in the reciprocal axes of the conventional cell."]}, "run_times": {"relaxation_and_ground_state": ["The learned potential PET-MAD, first guess at the structure, which DFT may not use (21 atoms): 20 s on 4 vCPUs (AMD EPYC).", "r²SCAN+rVV10 single point, 2 runs (21 atoms, 48 k-points, spin-polarised): 8 to 9 s each on 16 vCPUs (AMD EPYC).", "r²SCAN+rVV10 single point (21 atoms, 30 k-points): 10 s on 4 vCPUs (AMD EPYC).", "r²SCAN+rVV10 relaxation, 5 runs (21 atoms): from 6 s (48 k-points, 2 steps) to 28 s (48 k-points, 15 steps) on 16 vCPUs (AMD EPYC), summing to 70 s.", "r²SCAN+rVV10 single point with band energies, 3 runs (21 atoms, 48 k-points): from 7 s (bands at 60 k-points) to 9 s (bands at 67 k-points) on 16 vCPUs (AMD EPYC), summing to 25 s.", "r²SCAN+rVV10+SOC single point with band energies, 2 runs (21 atoms, 30 k-points): 9 s (bands at 15 k-points) and 12 s (with a search for the band edges over many further k-points) on 16 vCPUs (AMD EPYC).", "Together these used 37 vCPU-minutes."]}}